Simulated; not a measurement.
{"formula": "ZnCr2O7", "space_group": "P2_1", "property": "piezoelectric response", "method": {"name": "r²SCAN, from the Berry phases and stresses of strained cells, the Born charges and the vibrations at Γ, at 0 K", "program": "dft", "known_error": "In our tests of r²SCAN on three crystals like wurtzite, d₃₃ was 2 to 20% from the measured one, and a soft crystal's coefficients, or those whose electrons' and atoms' parts largely cancel, can be much further off."}, "notes": ["The coefficients are the independent ones of one domain, in Voigt's notation, with x along a and y in the plane of a and b. e is for a held strain, and d for a free crystal. Both change sign in the inverted crystal.", "The remaining notes are on the crystal's structure and ground state.", "In a chromate or an alkali metal's vanadate, the gap in r²SCAN can be too wide, as four were by 15 to 23% in our tests."], "caution": "The crystal's structure or ground state is in some doubt; see the notes after the results.", "values": {"largest_longitudinal_e_C_per_m2": 0.21, "largest_longitudinal_d_pC_per_N": 15.7, "largest_shear_d_pC_per_N": 16.8, "size_of_hydrostatic_d_pC_per_N": 12.1, "largest_longitudinal_g_mV_m_per_N": 344, "largest_thickness_coupling_k2_percent": 8.3, "largest_shear_thickness_coupling_k2_percent": 8.7, "largest_clamped_film_e31f_C_per_m2": 0.32, "largest_harvesting_figure_GPa": 2.3, "e_C_per_m2": {"e14": 0.01, "e16": -0.01, "e21": -0.3, "e22": 0.21, "e23": 0.05, "e25": 0.01, "e34": -0.09, "e36": 0.04}, "d_pC_per_N": {"d14": 0.6, "d16": -1.6, "d21": -5.7, "d22": 15.7, "d23": 2.1, "d25": -2.1, "d34": -7.3, "d36": 6.7}, "elastic_constants_GPa": {"C11": 66.1, "C12": 1.2, "C13": 20.1, "C22": 13.0, "C23": 5.8, "C33": 35.0, "C44": 11.6, "C55": 13.4, "C66": 5.4, "C15": -7.3, "C25": -0.1, "C35": 0.0, "C46": -1.2}}, "structure": {"cell": {"a": 6.344, "b": 8.039, "c": 6.43, "beta": 102.32}, "sites": [["Zn", "2a", -0.0373, 0, 0.3505], ["Cr", "2a", 0.0721, 0.9154, 0.8497], ["Cr", "2a", 0.4414, 0.9986, 0.2565], ["O", "2a", 0.0547, 0.7337, 0.7392], ["O", "2a", 0.0014, 0.0565, 0.668], ["O", "2a", 0.0742, 0.4267, -0.0243], ["O", "2a", 0.2636, 0.9302, 0.3863], ["O", "2a", 0.3234, 0.4094, 0.6625], ["O", "2a", 0.3353, 0.9484, 0.9877], ["O", "2a", 0.4612, 0.1923, 0.2747]], "relaxed_in": "r²SCAN", "starting_structure": "a calculated one from the Alexandria database"}, "ground_state": {"method": "r²SCAN", "program": "dft", "energy_above_hull_meV_per_atom": 49, "magnetic_order": "none"}, "notes_on_the_results": {"notes": ["The longitudinal e is largest in size along b, at +0.21 C/m². Of that, −0.17 comes from the electrons with the atoms held, and +0.38 from the atoms' shifts, to which the vibration at 181 cm⁻¹ (55% Zn, 34% O and 11% Cr, by kinetic energy) gives +0.40.", "A plate's most nearly longitudinal thickness vibration has a coupling k² of up to 8.3%, with the plate's normal along (x, y, z) = (0.40, 0.91, −0.05). Along it, the static permittivity with the cell held is 4.9, and the stiffness against stretching is 14 GPa. A shear thickness vibration's k² is up to 8.7%, with the normal along (x, y, z) = (−0.35, 0.93, 0.10). Its motion is along (x, y, z) = (0.51, 0.85, −0.11), with an e of 0.21 C/m² in size and a stiffness at zero field of 10.5 GPa. The static permittivity along that normal is 4.9.", "In a film that its substrate holds in the plane, the transverse coefficient e₃₁,f, which is the charge on its faces for a stretch in the plane, is up to 0.32 C/m² in size, with the film's normal along b. With that normal, e₃₁,f is −0.32 C/m² for a stretch along (x, y, z) = (1.00, 0.00, −0.05), against −0.04 for one across that. Of the −0.32, +0.07 comes from the electrons with the atoms held, and −0.39 from the atoms' shifts. The harvesting figure e₃₁,f²/ε is up to 2.3 GPa, with the normal along b, where the film's relative permittivity is 5.0.", "In size, the largest longitudinal d is 15.7 pC/N, along b. The largest voltage coefficient g of a plate with electrodes on its faces, which is d over the free crystal's permittivity, both along its normal, is 344 mV m/N, along b. The largest shear coefficient of any cut is 16.8 pC/N in size, with the field along (x, y, z) = (0.57, 0.82, 0.00), and the shear in a plane that contains the field. The hydrostatic coefficient, which is the polarisation that an equal pressure on all sides gives, is 12.1 pC/N in size. For a field along the polar axis, in whichever sense gives the larger result, the least of the three principal strain coefficients is −5.8 pC/N.", "The remaining notes are on the crystal's structure and ground state.", "The crystal's relaxation moved far from the starting structure."]}, "run_times": {"this_property": ["r²SCAN DFPT Γ-point phonons, permittivity and Born charges with their ground state (20 atoms, 60 k-points, further k-points of its own for the field's response): 1.9 min on 16 vCPUs (Intel Xeon).", "r²SCAN single point with Berry-phase polarisation, 5 runs (20 atoms, 48 k-points): 30 to 59 s each on 4 vCPUs (Intel Xeon), summing to 3.2 min.", "r²SCAN single point with Berry-phase polarisation, 4 runs (20 atoms, 48 k-points): 7 to 22 s each on 16 vCPUs, summing to 59 s.", "Together these used 58 vCPU-minutes."]}}